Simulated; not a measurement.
{"defect": "a vacancy of O", "place": "2.0 Å from the electrode's outer plane at interface 1", "stack": "amorphous HfO₂ between TaN(001) electrodes with 4.8 more O per nm²", "series": ["A vacancy of O, in a stack of amorphous HfO₂ between TaN(001) electrodes with 4.8 more O per nm², by its depth", "A vacancy of O at the interface, for amorphous HfO₂ between electrodes, by the electrode"], "model": "The clean cell has 313 atoms and an area of 126 Å², with sides of 11.2 and 11.2 Å. It repeats the electrode and the oxide with no vacuum, so it's a shorted capacitor with two interfaces, whose outer planes of metal are 19.8 Å apart. The electrode is 5 atomic planes of stoichiometric rock-salt TaN(001). It has r²SCAN's lattice. The oxide has 6 O atoms beyond its formula for each interface. So thin a glass lies partly in layers along the electrodes. The learned potential PET-MAD melted the oxide and cooled it over 19 ps to its bulk's density, with springs that kept the electrode whole and the layers from mixing. r²SCAN took the lowest of 3 such stacks, tried 14 local disturbances on it (none of the last round lowered it by over 0.06 eV), and relaxed its atoms and period. It is one model, and a real interface has many structures. A barrier comes from a straight line through the oxide's inner potentials, extended towards the metal, though in a glass they can bend. ", "method": "Plane-wave PAW DFT, with waves that fade out about a cutoff of 510 eV and end at 561, a shifted 2×2×1 k-mesh and 0.2 eV of Gaussian smearing, extrapolated to none. The meta-GGA r²SCAN relaxed all the atoms. The screened hybrid HSE06, the meta-GGA LAK and the GGA PBEsol are single points on its structures. Each functional's last run had a search for lower electronic states, and a free spin unless a note says otherwise. A hybrid gives the oxide the widest gap of these, and is the least suited to the metal. The learned potential PET-MAD relaxed 9 starts at this site. r²SCAN relaxed 1 of the resulting forms. Before r²SCAN's lowest form was chosen, another learned potential relaxed 64 distortions of the best so far, and r²SCAN relaxed 3 of the new forms that it gave. The lattice is the clean stack's. Every formation energy includes r²SCAN's step to a 4×4×1 mesh, which is −0.02 eV. The oxide's band edges are its bulk's in the same functional, lined up by the potential at its inner atoms. A glass's lie in the tails of its bands. The cell is neutral, so any charge on the defect comes from the electrodes, whose Fermi level sets it. Every value is for this cell's 8.0 × 10¹³ defects per cm², with no correction to a lone defect. Inside the oxide that density favours smaller charges, lowers a positive defect's levels and raises a negative one's. No value has vibrations or temperature.", "known_errors": "Against 10 measured barriers for electrons, in stacks with stoichiometric interfaces, HSE06 was 1.34 eV off on average (42% of their size), mostly too low. That failed our check, as it did no better between like cases than predicting no change. Against 8 measured barriers for electrons, in stacks with oxidised interfaces, HSE06 was 0.80 eV off on average (25% of their size), mostly too low. That failed our check, as it did no better between like cases than predicting no change. A defect's shift of the barrier had the measured sign in 9 of 9 cases in HSE06, as a median over sites, though 7 of those medians were under 0.1 eV. No formation energy or size of a shift was checked. Where this model's barriers differ from a real gate's, a defect inside the oxide can take another charge there, and its energy differs by about its charge times that. In r²SCAN, doubling the cell's area (at one k-point) lowered the formation energies of charged defects inside the oxide by 0.07 to 0.21 eV in HfO₂ (four cases, averaging 3.5% of their mean size) and by 0.4 to 0.5 eV in SiO₂ (three, 23%). It moved two in amorphous Al₂O₃ by −0.1 and +0.7 eV, the second of which had rebuilt the small cell's glass, and two at an interface by up to 0.06 eV. A harder search, from other random starts, agreed within 0.02 eV in 22 of 23 sampled cases, and lowered one O vacancy in a glass by 1.4 eV (23%). Both used only PET-MAD. Further starts from another learned potential lowered 5 of 50 cases by over 0.1 eV, by a median of 0.4 eV (19%) and up to 4.8, and the method says whether this case had those. No search annealed, so a lower form can still be missed, above all in a glass.", "notes": ["In r²SCAN N114 has left its site, in the electrode's outer plane at interface 1, for a place 2.1 Å away and 1.5 Å from the electrode's outer plane at interface 1. So the values are of the defect together with that rearrangement.", "It's only metastable here: a relaxation in which the vacancy hopped or its surroundings rebonded gave a lower formation energy, of about 3.54 eV in r²SCAN."], "conventions": "A formation energy exchanges atoms with O₂ molecules. Edges and peaks count from the Fermi level, and the near atoms' places from the defect, with z rising through the oxide from interface 1 to 2. The barrier runs from the Fermi level to the oxide's conduction edge. The bands' shift fades towards a far electrode because the two are shorted. The barrier's shift follows that of the bands back to the nearer interface, and a positive one raises the electrode's effective work function. A peak is one in the density of Kohn–Sham states on the oxide's atoms near the defect, between −5 and +2.8 eV, and isn't a charge transition level. An orbital of both spins that lay wholly on those atoms would count as two states. The energy of moving this site's O atom elsewhere is the vacancy's formation energy plus that of the O in its new place, in a separate cell with r²SCAN's structure, so the two don't interact. A negative scavenging energy means that the electrode's interior would take it. An O that is added at the interface often takes another's site and pushes that one along it or into the oxide, so its energy depends on this model's structure.", "the_site_in_the_clean_stack_in_r²SCAN": [{"atom": "O263", "bonds_angstrom": ["Ta 2.07", "Hf 2.12", "Hf 2.13"], "bader_charge": -1.33}], "formation_energy_eV": {"HSE06": 4.65, "LAK": 4.35, "r²SCAN": 4.79, "PBEsol": 5.0}, "scavenging_energies_eV": {"in a vacancy of N that the electrode already has": {"HSE06": 3.11, "LAK": 2.71, "r²SCAN": 2.88, "PBEsol": 3.06}}, "moving_its_O_to_the_nearer_interface_eV": {"HSE06": 1.45, "LAK": 0.97, "r²SCAN": 1.32, "PBEsol": 1.78}, "electron_barrier_of_the_clean_interface_eV": {"HSE06": 1.71, "LAK": 1.32, "r²SCAN": 1.32, "PBEsol": 1.1}, "shift_of_that_barrier_eV": {"HSE06": -0.05, "LAK": -0.04, "r²SCAN": -0.03, "PBEsol": -0.02}, "agreement_of_the_functionals": {"formation_energy": "the same sign in all, with a spread of 0.65 eV, or 14% of its mean size", "shift_of_the_barrier": "within 0.02 eV of zero in some, with a spread of 0.03 eV"}, "relaxed_structure": {"r²SCAN": {"bonds_angstrom": {"Ta126": {"N114": 1.98, "N115": 2.16, "N106": 2.22, "O243": 2.23, "N92": 2.37, "N122": 2.4}, "Hf270": {"O175": 2.04, "O168": 2.07, "N114": 2.08, "O288": 2.1, "O294": 2.24, "O172": 2.29, "O197": 2.56}, "Hf189": {"O272": 2.02, "O138": 2.08, "O288": 2.12, "O307": 2.19, "O243": 2.22, "O302": 2.34, "O165": 2.49}}, "distances_across_the_vacancy_angstrom": {"Hf270–Hf189": {"now": 3.78, "clean": 3.39}, "Ta126–Hf189": {"now": 3.66, "clean": 3.6}, "Ta126–Hf270": {"now": 3.9, "clean": 3.87}}, "new_bonds_between_host_atoms_angstrom": {"N114–Hf270": 2.08, "Ta126–O243": 2.23, "O165–Hf189": 2.49, "Hf223–O302": 2.09, "Hf255–O294": 2.31}, "broken_bonds_angstrom": {"Ta96–N114": 3.61, "N114–Ta118": 3.72, "N114–Ta125": 3.57, "Ta129–O302": 3.03}, "largest_move_of_a_host_atom_angstrom": {"within 5 Å": 2.09, "beyond": 0.34}, "near_atoms_angstrom": {"N114": [0.54, 0.9, -0.5], "O243": [-1.46, -1.04, -0.14], "Ta126": [-0.55, 0.01, -1.89], "Hf270": [0.74, 1.49, 1.48], "O288": [0.78, -0.53, 2.08], "Hf189": [0.08, -2.2, 0.96], "O197": [-1.62, 0.7, 2.13], "O307": [2.02, -2.05, -0.04], "N122": [-0.03, -2.33, -2.0], "Ta119": [1.16, 2.35, -1.8], "N115": [-1.11, 2.07, -2.22], "O138": [-1.37, -1.88, 2.42], "Ta125": [2.13, -1.92, -1.98], "N106": [-2.71, -0.39, -2.23], "Hf173": [-3.12, -0.85, 1.45], "O294": [1.53, 3.19, 0.26], "O175": [-0.55, 3.05, 1.74], "O302": [-1.77, -3.39, 0.15], "O168": [2.59, 1.97, 2.26], "O272": [1.28, -3.08, 2.32], "O172": [0.56, 1.43, 3.76], "N92": [-0.49, -0.1, -4.25], "O165": [0.87, -4.41, 0.14]}}}, "other_minima_without_the_electronic_search": {"r²SCAN": [{"eV_higher": 1.45}]}, "electrons": {"HSE06": {"oxide_edges_nearest_the_defect_in_the_clean_stack_eV": {"valence": -3.84, "conduction": 1.71}, "those_edges_as_the_layer_of_defects_shifts_them_eV": {"valence": -3.88, "conduction": 1.67}, "peaks_that_it_adds_in_that_gap": "none found", "bader_electrons_gained_by_the_electrode": 1.19, "bader_charges": {"Ta126": 2.06, "Hf270": 2.69, "Hf189": 2.77}, "their_changes_from_the_clean_stack": {"Ta126": -0.1, "Hf270": -0.07, "Hf189": 0.0}, "spin_on_the_near_atoms_muB": 0.0, "shift_of_the_oxide's_bands_eV_by_distance_from_that_interface": {"5 Å": -0.04, "8 Å": -0.04, "10 Å": -0.05, "13 Å": -0.05, "16 Å": -0.04}}, "LAK": {"oxide_edges_nearest_the_defect_in_the_clean_stack_eV": {"valence": -3.26, "conduction": 1.32}, "those_edges_as_the_layer_of_defects_shifts_them_eV": {"valence": -3.28, "conduction": 1.3}, "peaks_that_it_adds_in_that_gap": "none found", "bader_electrons_gained_by_the_electrode": 1.19, "bader_charges": {"Ta126": 2.11, "Hf270": 2.69, "Hf189": 2.77}, "their_changes_from_the_clean_stack": {"Ta126": -0.1, "Hf270": -0.06, "Hf189": 0.0}, "spin_on_the_near_atoms_muB": 0.0, "shift_of_the_oxide's_bands_eV_by_distance_from_that_interface": {"5 Å": -0.02, "8 Å": -0.02, "10 Å": -0.04, "13 Å": -0.04, "16 Å": -0.03}}, "r²SCAN": {"oxide_edges_nearest_the_defect_in_the_clean_stack_eV": {"valence": -3.12, "conduction": 1.32}, "those_edges_as_the_layer_of_defects_shifts_them_eV": {"valence": -3.14, "conduction": 1.3}, "peaks_that_it_adds_in_that_gap": "none found", "bader_electrons_gained_by_the_electrode": 1.16, "bader_charges": {"Ta126": 2.02, "Hf270": 2.64, "Hf189": 2.72}, "their_changes_from_the_clean_stack": {"Ta126": -0.1, "Hf270": -0.07, "Hf189": 0.0}, "spin_on_the_near_atoms_muB": 0.0, "shift_of_the_oxide's_bands_eV_by_distance_from_that_interface": {"5 Å": -0.02, "8 Å": -0.02, "10 Å": -0.03, "13 Å": -0.04, "16 Å": -0.03}}, "PBEsol": {"oxide_edges_nearest_the_defect_in_the_clean_stack_eV": {"valence": -2.79, "conduction": 1.1}, "those_edges_as_the_layer_of_defects_shifts_them_eV": {"valence": -2.8, "conduction": 1.09}, "peaks_that_it_adds_in_that_gap": "none found", "bader_electrons_gained_by_the_electrode": 1.1, "bader_charges": {"Ta126": 1.91, "Hf270": 2.53, "Hf189": 2.61}, "their_changes_from_the_clean_stack": {"Ta126": -0.1, "Hf270": -0.07, "Hf189": 0.0}, "spin_on_the_near_atoms_muB": 0.0, "shift_of_the_oxide's_bands_eV_by_distance_from_that_interface": {"5 Å": -0.01, "8 Å": -0.01, "10 Å": -0.02, "13 Å": -0.03, "16 Å": -0.02}}}, "run_times": ["search of the defect's forms with the learned potential PET-MAD, 5 runs (312 to 314 atoms): 271 to 797 s each on 16 vCPUs (AMD EPYC, Intel Xeon).", "relaxation with r²SCAN, 21 runs (312 to 314 atoms): 172 to 1,991 s each on 32 vCPUs (AMD EPYC, Intel Xeon).", "single point with r²SCAN, 12 runs (312 to 314 atoms): 462 to 2,723 s each on 32 vCPUs (AMD EPYC, Intel Xeon).", "relaxations with a learned potential, and not DFT, 5 runs (312 to 314 atoms): 10 to 23 s each on one shared H100.", "single point with HSE06, 6 runs (312 to 314 atoms): 309 to 402 s each on one H200.", "single point with LAK, 6 runs (312 to 314 atoms): 1,444 to 4,454 s each on 32 vCPUs (AMD EPYC, Intel Xeon).", "single point with PBEsol, 6 runs (312 to 314 atoms): 758 to 2,177 s each on 32 vCPUs (AMD EPYC, Intel Xeon).", "survey of an interstitial's places with the learned potential PET-MAD, 2 runs (314 atoms): 251 to 405 s each on 16 vCPUs (AMD EPYC)."]}